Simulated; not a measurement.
{"what": "the Cl 2p, In 3d, Al 2p and O 1s XPS lines at a defect", "defect": "a vacancy of O", "passivant": "Cl", "place": "2.0 Å into the amorphous Al₂O₃ from interface 1, amorphous InGaZnO₄ under amorphous Al₂O₃", "stack": "amorphous Al₂O₃ on amorphous InGaZnO₄", "series": ["XPS lines: the passivants of one O vacancy (at O122, a vacancy of O) in a stack of amorphous Al₂O₃ on amorphous InGaZnO₄, by the passivant", "XPS lines: Cl at the O vacancy of amorphous Al₂O₃ in a stack of amorphous Al₂O₃ on amorphous InGaZnO₄, by its depth at interface 1, amorphous InGaZnO₄ under amorphous Al₂O₃"], "model": "The clean cell has 270 atoms and is 11.0 × 11.0 Å in the plane. It repeats 14 Å of amorphous InGaZnO₄ and 11 Å of amorphous Al₂O₃, with no vacuum. The periodic stack has 14 Å of amorphous InGaZnO₄ and 11 Å of amorphous Al₂O₃, with two abrupt interfaces and no hydrogen. Both glasses were melted and quenched together, with walls to keep their cations from mixing, on the learned potential NEP89, and then annealed on the learned potential PET-MAD, while a restraint kept the layers from polarising along the normal. This one was chosen from 8 that r²SCAN relaxed, by their energies, gaps, built-in fields and odd coordinations. r²SCAN aged it by keeping whichever of 630 local disturbances lowered it, and relaxed its atoms and its period at a fixed area. The disorder of so small a cell leaves a built-in field of about 0.4 V/nm in the amorphous InGaZnO₄, in r²SCAN. It is one model of many possible local structures.", "method": "XPS binding energies by ΔSCF in VASP 6.6.1, with plane waves to 420 eV and PAW potentials, in the screened hybrid HSE06, the meta-GGA r²SCAN and the GGA PBEsol, each self-consistent. A binding energy is the total energy with one core electron taken from one atom, less the ground state's, with the atoms held. The valence electrons relax about the hole. The hole is spherical and has no spin, and the other core electrons are frozen, so there are no multiplets, spin–orbit splittings, satellites or widths. The structures were relaxed beforehand in our DFT code's HSE06. The runs have the one k-point (¼, ¼, ¼). The electron leaves the cell, and the hole's periodic images are removed by this study's own solution of Komsa and Pasquarello's model, with the layers' calculated optical permittivities. That leaves a lone hole at its nearest interface, with the thick layer on each side going on for ever, and with any layer of under 8.5 Å between them as it is. No layer has free carriers. The defect has the lowest form that a search found near its site, from starts that were built by rule or proposed by learned potentials. It's named as it was built, and its bonds show what it became. Only a few of the added and near atoms have a hole. Most near ones were picked for a bond to an added atom or for the largest change of their potential in our DFT code, so they aren't typical. Each charge has the spin that a search for lower electronic states found in our DFT code, and keeps it with the hole. Of the charges that stayed at the defect, those given are up to three that HSE06 has lowest as the Fermi level crosses the upper half of the gap of amorphous InGaZnO₄, with the one at its top, and the neutral one of a bare O vacancy. None under −4 was tried, and those over +4 only for some impurities and added protons. The defect's own images are removed by that model too, with static permittivities, and its cell is lined up with the clean stack at the far atoms. The PAW files are Al_GW, Cl_GW, Ga_d, In_d, O and Zn. VASP's warning from BRMIX comes once, as a charged cell's run starts from neutral atoms' densities, and is harmless there. Where mixing didn't settle, a run went on by direct minimisation, and any error from FEXCP is that first try's.", "known_errors": "Against measurements, this study's HSE06 values (r²SCAN's at metals) were off on average by 0.32 eV (28.4%) in 55 shifts of atoms at interfaces or defects (with the right sign in 50 of the 51 of 0.3 eV or more), 0.33 eV (12.1%) in 16 shifts between layers (with the right sign in 16 of the 16 of 0.3 eV or more) and 0.42 eV (42% of a typical shift of 1 eV) in 38 lines counted from another element's or from a metal's Fermi level. Our marks are 25% with nine right signs in ten for each of the first two groups, and 0.5 eV for the third. By those, the first misses. Without GeO₂'s values, whose miss led us to change Ge's PAW file, the first group was 0.29 eV (26.6%) off, and the first misses. 49 more measured values have no calculated one. A measured peak's assignment to a bonding is itself often inferred, and some were measured on another shell, as Ga's and Ge's 3d. Of the shifts in the first two groups, In's 2 were 0.20 eV (41%) off, too small; O's 12 were 0.50 eV (32.1%) off. As a test of the frozen core, HSE06's shifts between gas molecules were set against all-electron ΔSCF in PySCF: Cl 2p was, on average over 2 shifts, 0.04 eV (4%) too large; In 3d was, in one shift, within 0.01 eV (1%); Al 2p was, on average over 2 shifts, 0.15 eV (12%) off; O 1s was, on average over 15 shifts, 0.02 eV (1%) off. In r²SCAN, a cell of twice the area moved six shifts in three clean stacks by up to 0.04 eV (4% of a shift of 1 eV), and a 4 × 4 mesh of k-points by up to 0.01. A shift between two layers includes this model's interface dipole. Its error can only be judged from the band offsets, which have the functional's own error too. In our DFT code's HSE06 its barrier for holes from amorphous InGaZnO₄ into amorphous Al₂O₃, as a mean over its interfaces, is 1.21 eV (127%) under one laboratory's measurement, and has the opposite sign, so which side's band edge is the higher is probably wrong here. Over this study's defects the size checks average 0.02, 0.03 and 0.07 eV at charges 0, ±1 and ±2 (about 9, 3 and 6% of the initial-state changes), though far-reaching forms have none. At ±3 and ±4, where few have one, the correction for the defect's images averages 0.4 eV (25%). No higher charge has one, so those are the least sure. ", "notes": ["With the defect in charge +1, 6 bonds beyond the defect's own atoms have formed or broken, so the changes include a rearrangement of the stack."], "conventions": "A shift is positive where the binding energy is higher, and counts from a layer's mean line in the clean stack: In 3d and O 1s from that of the amorphous InGaZnO₄ and Al 2p and O 1s from that of the amorphous Al₂O₃. A mean line is that of the layer's regular inner atoms, with their mean initial state and the mean screening of up to three of them. A shift's initial-state part is that of the core's Kohn–Sham level in the ground state, and its final-state part is the rest, which comes from how the hole is screened. Where both layers have an element, each atom's shift counts from the layer in which it lies. No shift between the two layers is given, since this model's interface dipole is probably far from a real stack's. Each binding energy is calculated as a difference from the same line in a gas, and put on an absolute scale by the measured Cl 2p₃/₂ at 207.22 eV in HCl (as given in Jolly, Lawrence Berkeley Laboratory report LBL-2565, 1974, on an old scale that is probably about 0.2 eV low), Al 2p at 79.33 eV in Al(C₅H₇O₂)₃ (as given in Schaaf, Lawrence Berkeley Laboratory preprint LBL-4176, 1975, on an old scale that is probably about 0.2 eV low) and O 1s at 539.9 eV in H₂O (as given in Huang, J. Chem. Theory Comput., 20, 7990, 2024). A shift uses no measured value. The valence edge of amorphous InGaZnO₄ is its bulk's, at the layer's middle in the clean stack, in each functional's own bands, and a crystal's includes spin–orbit coupling. Its distance from this cell's last filled level is our DFT code's, with r²SCAN's for PBEsol. A measurement from the Fermi level is higher by that level's height over the edge. An IAO charge is an atom's charge in our DFT code's intrinsic atomic orbitals, in HSE06, without the hole. Atoms keep their numbers in the clean stack. A depth counts from the plane that divides two layers, which an interface's own atoms can lie on either side of. Interface 1 is amorphous InGaZnO₄ under amorphous Al₂O₃. Interface 2 is amorphous InGaZnO₄ over amorphous Al₂O₃. Added atoms follow the last. A change is an atom's binding energy with the defect, less its own in the clean stack. Places in Å count from the defect's centre, with z across the layers. In the model of the images the defect is three Gaussian charges of either sign, at that centre and 4 Å above and below it, which add up to its own and are fitted to the far atoms' levels.", "mean_lines_of_the_clean_stack": [{"line": "In 3d", "layer": "amorphous InGaZnO₄", "inner_atoms": 13, "of_which_a_hole_counts_in_the_mean": 3, "shift_eV": "the zero", "In 3d binding energy from the valence edge of amorphous InGaZnO₄, less that of gaseous InCl₃ from the vacuum, eV": {"HSE06": -11.09, "r²SCAN": -10.32, "PBEsol": -10.08}, "standard_deviation_of_their_initial_state_shifts_in_PBEsol_eV": 0.17, "slope_of_the_layer's_initial_state_shifts_along_z_in_PBEsol_eV_per_nm": -0.08, "part of the line that is screening by the other layers, in the continuum model, eV": 0.02}, {"line": "O 1s", "layer": "amorphous InGaZnO₄", "inner_atoms": 45, "of_which_a_hole_counts_in_the_mean": 3, "shift_eV": "the zero", "O 1s binding energy from the valence edge of amorphous InGaZnO₄, eV": {"HSE06": 527.74, "r²SCAN": 528.57, "PBEsol": 528.93}, "standard_deviation_of_their_initial_state_shifts_in_PBEsol_eV": 0.34, "slope_of_the_layer's_initial_state_shifts_along_z_in_PBEsol_eV_per_nm": -0.08, "part of the line that is screening by the other layers, in the continuum model, eV": 0.02}, {"line": "Al 2p", "layer": "amorphous Al₂O₃", "inner_atoms": 25, "of_which_a_hole_counts_in_the_mean": 3, "shift_eV": "the zero", "Al 2p binding energy on a scale that puts the mean O 1s line of the amorphous Al₂O₃ at 531 eV, eV": {"HSE06": 74.56, "r²SCAN": 74.51, "PBEsol": 74.42}, "standard_deviation_of_their_initial_state_shifts_in_PBEsol_eV": 0.38, "slope_of_the_layer's_initial_state_shifts_along_z_in_PBEsol_eV_per_nm": 0.22, "part of the line that is screening by the other layers, in the continuum model, eV": -0.04}, {"line": "O 1s", "layer": "amorphous Al₂O₃", "inner_atoms": 40, "of_which_a_hole_counts_in_the_mean": 3, "shift_eV": "the zero", "standard_deviation_of_their_initial_state_shifts_in_PBEsol_eV": 0.42, "slope_of_the_layer's_initial_state_shifts_along_z_in_PBEsol_eV_per_nm": 0.22, "part of the line that is screening by the other layers, in the continuum model, eV": -0.05}], "the_same_atoms_in_the_clean_stack": [{"atom": "In25", "place": "0.6 Å into the amorphous Al₂O₃ from interface 1", "bonds_angstrom": {"O106": 2.138, "O225": 2.147, "O117": 2.16, "O122": 2.191, "O229": 2.22}, "iao_charge": 1.31, "In 3d shift, eV": {"HSE06": 0.11, "r²SCAN": 0.14, "PBEsol": 0.14}, "parts_of_PBEsol's_shift_eV": {"initial_state": -0.05, "final_state": 0.19}}, {"atom": "Al183", "place": "3.6 Å into the amorphous Al₂O₃ from interface 1", "bonds_angstrom": {"O205": 1.747, "O220": 1.761, "O122": 1.766, "O199": 1.772}, "iao_charge": 1.34, "Al 2p shift, eV": {"HSE06": -0.43, "r²SCAN": -0.45, "PBEsol": -0.39}, "parts_of_PBEsol's_shift_eV": {"initial_state": -0.44, "final_state": 0.05}}, {"atom": "O205", "place": "3.0 Å into the amorphous Al₂O₃ from interface 1", "bonds_angstrom": {"Al183": 1.747, "Al154": 1.748, "Al171": 1.999}, "bond_angles_degrees": [97, 123, 135], "iao_charge": -0.9, "O 1s shift, eV": {"HSE06": -0.16, "r²SCAN": -0.15, "PBEsol": -0.17}, "parts_of_PBEsol's_shift_eV": {"initial_state": -0.22, "final_state": 0.05}}], "with_the_defect": [{"charge": "+1", "net_spin_moment_mu_B": 0, "Fermi levels at which our DFT code's HSE06 has it lowest of the charges that stayed at the defect, in eV over the valence edge of amorphous InGaZnO₄ where that layer comes nearest, in a gap of 2.62 eV": [0.0, 2.62], "place": "2.1 Å into the amorphous Al₂O₃ from interface 1", "new_bonds_angstrom": {"In25–O204": 2.41, "In25–Cl271": 2.58, "In39–O117": 2.45, "Zn44–O104": 2.2, "Al178–O259": 1.82, "Al183–Cl271": 2.18}, "broken_bonds_angstrom": {"Ga12–O259": 2.56, "In39–O72": 3.02}, "atoms_with_a_hole": [{"atom": "Cl271", "which": "added", "place": "2.1 Å into the amorphous Al₂O₃ from interface 1", "bonds_angstrom": {"Al183": 2.178, "In25": 2.581}, "bond_angles_degrees": [108], "iao_charge": -0.14, "Cl 2p₃/₂ binding energy on a scale that puts the mean O 1s line of the amorphous Al₂O₃ at 531 eV, eV": {"HSE06": 199.8, "r²SCAN": 199.72, "PBEsol": 199.61}}, {"atom": "In25", "which": "bonded to the added Cl", "place": "0.4 Å into the amorphous Al₂O₃ from interface 1", "bonds_angstrom": {"O106": 2.108, "O225": 2.2, "O117": 2.242, "O229": 2.259, "O204": 2.413, "Cl271": 2.581}, "iao_charge": 1.25, "In 3d shift, eV": {"HSE06": 0.78, "r²SCAN": 0.8, "PBEsol": 0.71}, "parts_of_PBEsol's_shift_eV": {"initial_state": 0.66, "final_state": 0.05}, "change_eV": {"HSE06": 0.67, "r²SCAN": 0.65, "PBEsol": 0.57}, "parts_of_PBEsol's_change_eV": {"initial_state": 0.71, "final_state": -0.14}}, {"atom": "Al183", "which": "bonded to the added Cl", "place": "3.9 Å into the amorphous Al₂O₃ from interface 1", "bonds_angstrom": {"O199": 1.729, "O205": 1.733, "O220": 1.736, "Cl271": 2.178}, "iao_charge": 1.28, "Al 2p shift, eV": {"HSE06": 0.25, "r²SCAN": 0.21, "PBEsol": 0.22}, "parts_of_PBEsol's_shift_eV": {"initial_state": 0.27, "final_state": -0.05}, "change_eV": {"HSE06": 0.68, "r²SCAN": 0.66, "PBEsol": 0.61}, "parts_of_PBEsol's_change_eV": {"initial_state": 0.72, "final_state": -0.11}}, {"atom": "O205", "which": "3.0 Å from the defect's centre", "place": "3.1 Å into the amorphous Al₂O₃ from interface 1", "bonds_angstrom": {"Al183": 1.733, "Al154": 1.778, "Al171": 1.947}, "bond_angles_degrees": [97, 122, 132], "iao_charge": -0.9, "O 1s shift, eV": {"HSE06": 0.45, "r²SCAN": 0.45, "PBEsol": 0.4}, "parts_of_PBEsol's_shift_eV": {"initial_state": 0.37, "final_state": 0.03}, "change_eV": {"HSE06": 0.62, "r²SCAN": 0.61, "PBEsol": 0.58}, "parts_of_PBEsol's_change_eV": {"initial_state": 0.58, "final_state": 0.0}}], "near_atoms_angstrom": {"Cl271": [0.0, 0.0, 0.0], "Al183": [-0.16, 1.29, 1.75], "In25": [1.58, 1.15, -1.68], "O225": [1.6, -1.04, -1.85], "Al146": [1.81, -2.02, -0.36], "O115": [0.2, -2.83, 0.01], "O262": [-2.53, -1.28, 0.58], "O199": [-1.57, 0.56, 2.43], "O205": [-0.01, 2.84, 0.99], "O220": [1.3, 0.92, 2.62], "O229": [2.5, 1.91, 0.24], "Al157": [-1.45, -2.75, 0.65], "Al178": [-3.03, -0.52, -0.93], "O106": [-0.15, 2.08, -2.45], "O264": [-2.05, -0.91, -2.33], "O101": [-2.93, 1.27, -0.96], "Ga11": [-1.99, 1.78, -2.52]}, "PBEsol's initial-state changes of the near atoms' lines, with no hole, eV": {"Al183 2p": 0.72, "In25 3d": 0.71, "O225 1s": 0.38, "Al146 2p": 0.49, "O115 1s": 0.3, "O262 1s": 0.13, "O199 1s": 0.2, "O205 1s": 0.58, "O220 1s": 0.28, "O229 1s": 0.23, "Al157 2p": 0.33, "Al178 2p": 0.53, "O106 1s": 0.36, "O264 1s": 0.31, "O101 1s": 0.3, "Ga11 2p": 0.17}}], "agreement_of_the_functionals_on_the_changes": {"margin": 0.1, "all methods": {"on_each_atom's_sign": {"agree": 3, "disagree": 0}, "on_each_pair's_order": {"agree": 0, "disagree": 0, "too_close_to_tell": 3}}, "r²SCAN against HSE06": {"on_each_atom's_sign": {"agree": 3, "disagree": 0}, "on_each_pair's_order": {"agree": 0, "disagree": 0, "too_close_to_tell": 3}, "mean_difference": -0.0167, "mean_absolute_difference_as_percent_of_the_mean_size": 2.5, "mean_absolute_difference_in_changes_between_atoms_as_percent_of_their_mean_size": null}, "PBEsol against HSE06": {"on_each_atom's_sign": {"agree": 3, "disagree": 0}, "on_each_pair's_order": {"agree": 0, "disagree": 0, "too_close_to_tell": 3}, "mean_difference": -0.07, "mean_absolute_difference_as_percent_of_the_mean_size": 10.7, "mean_absolute_difference_in_changes_between_atoms_as_percent_of_their_mean_size": null}}, "median minutes for one hole on 32 CPUs, with each functional starting from the last one's orbitals": {"PBEsol": 7.1, "r²SCAN": 5.7, "HSE06": 58.4}, "run_times": ["single points of the ground state in VASP, in PBEsol, then r²SCAN, then HSE06, 2 runs (270 atoms): 6,063 to 6,688 s each on 32 vCPUs (AMD EPYC).", "single points with a core hole in VASP, in PBEsol, then r²SCAN, then HSE06, 19 runs (270 atoms): 2,811 to 8,145 s each on 32 vCPUs (AMD EPYC, Intel Xeon)."]}